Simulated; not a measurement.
{"formula": "MnHfSnO6", "space_group": "P4_2nm", "property": "electronic permittivity and Born charges", "method": {"name": "HSE06 perturbation theory, with the ions held, on the structure from r²SCAN+U (U = 1.7 eV on Mn), in its magnetic order", "program": "dft", "known_error": "In our tests of HSE06 on 15 magnetic insulators, beside four in which it gave no value or didn't finish, the electronic permittivity was typically 6% from the measured one, and no crystal's mean error was much over 10%, except in two compounds of Eu, whose values were 20 and 51% too high."}, "notes": ["The indices and the reflectance, at normal incidence, hold well below the gap and above the vibrations, and the polarisability is by Clausius and Mossotti's relation. A single permittivity is a mean over directions, and the single index and the reflectance follow from the mean electronic permittivity. The principal indices are listed lowest first, and the birefringence is their spread.", "Tensors have x along a and y in the plane of a and b, and a Born tensor is that of the atom at its site's listed position, with a row for each direction of the field. An element's sites are numbered in the structure's order.", "The structure's stability wasn't tested in HSE06.", "The values leave out spin–orbit coupling.", "The remaining notes are on the crystal's structure and ground state.", "In our tests on oxides, the gap in r²SCAN with a U missed measured ones by 0.5 eV on average, and was about as often too wide as too narrow.", "r²SCAN+U can choose the wrong magnetic order, or give one to a crystal that really has none."], "values": {"electronic_permittivity": 5.15, "refractive_index": 2.27, "principal_refractive_indices": [2.223, 2.223, 2.358], "birefringence": 0.135, "reflectance_below_the_gap": 0.151, "electronic_polarisability_Å3_per_formula_unit": 14.1, "electronic_permittivity_tensor": [[4.94, 0, 0], [0, 4.94, 0], [0, 0, 5.56]], "born_charges_e": [{"site": "Mn", "mean": 4.64, "tensor": [[4.43, -0.9, 0], [-0.9, 4.43, 0], [0, 0, 5.06]]}, {"site": "Hf", "mean": 5.71, "tensor": [[5.44, -0.65, 0], [-0.65, 5.44, 0], [0, 0, 6.26]]}, {"site": "Sn", "mean": 4.73, "tensor": [[4.62, -0.56, 0], [-0.56, 4.62, 0], [0, 0, 4.95]]}, {"site": "O1", "mean": -2.49, "tensor": [[-2.13, -0.94, -0.21], [-0.94, -2.13, -0.21], [-0.27, -0.27, -3.22]]}, {"site": "O2", "mean": -2.47, "tensor": [[-2.36, -1.12, 0.46], [-1.12, -2.36, 0.46], [0.5, 0.5, -2.69]]}, {"site": "O3", "mean": -2.58, "tensor": [[-2.75, -1.58, -0.23], [-1.58, -2.75, -0.23], [-0.25, -0.25, -2.23]]}]}, "structure": {"cell": {"a": 4.677, "c": 9.297}, "sites": [["Mn", "2a", 0, 0, 0], ["Hf", "2a", 0, 0, 0.3328], ["Sn", "2a", 0, 0, 0.6656], ["O", "4c", 0.1894, 0.1894, 0.1562], ["O", "4c", 0.1868, 0.1868, 0.8428], ["O", "4c", 0.2096, 0.2096, 0.4996]], "relaxed_in": "r²SCAN+U (U = 1.7 eV on Mn)", "starting_structure": "a calculated one from the Alexandria database"}, "ground_state": {"method": "r²SCAN+U", "program": "dft", "energy_above_hull_meV_per_atom": 72, "magnetic_order": "antiferromagnetic"}, "run_times": {"this_property": ["HSE06 single point (36 atoms, 16 k-points, spin-polarised): 1.8 min on 16 vCPUs (Intel Xeon).", "HSE06 DFPT permittivity and Born charges with their ground state (36 atoms, 16 k-points, further k-points of its own for the field's response, spin-polarised): 26 min on 32 vCPUs (Intel Xeon).", "Together these used 14 vCPU-hours."]}}